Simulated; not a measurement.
{"formula": "CuScHfSe4", "space_group": "Imma", "property": "point defect", "of": {"defect": "Nb on Hf's site"}, "method": {"name": "HSE06 supercell at one k-point, with the atoms held where r²SCAN left them after a search in PBEsol, and corrected for its size", "program": "VASP 6.6.1, with our DFT code for the band gap and the permittivities, our DFT code for the step to the valence-band top, and pydefect 0.10.1 for the correction", "known_error": "Twenty donors' levels were 0.13 eV from measured ones on average, but the eight deeper than 0.1 eV were 0.3 off and the worst 1.2; those tests had no host whose gap r²SCAN closes. Any check of this hybrid's levels against measurement, here or in the notes, used r²SCAN's step from the supercell's highest filled level to the valence-band top. None was repeated with the hybrid's own step, which is used here. That step is calculated in our DFT code, and is taken to be the same in VASP."}, "notes": ["Charges from +1 to −1 were calculated, in a supercell of 56 atoms whose images lie 10.9 Å apart. There, at one mean-value k-point, away from Γ, VASP relaxed 13 defect structures with PBEsol, and then, with r²SCAN, the best at each charge that the defect held. A relaxation stops, often at its first step in the second functional, once it is predicted to gain under 4 meV more in the first or 8 meV in the second, and that gain is counted. One that runs out of steps may have up to 50 meV left. The size correction (after Kumagai and Oba) uses a static permittivity of 19 to 32 by axis, from our DFT code's perturbation theory with r²SCAN. That functional gives this crystal next to no gap, so the permittivity is a rough one, from a coarse k-mesh that avoids the points of high symmetry.", "Each charge's spin was chosen at a k-point that splits degenerate levels, and in PBEsol unless another came close there, so a higher one may be the true one. Only the nearest neighbours are listed, so longer bonds may be left out.", "The values leave out spin–orbit coupling.", "The remaining notes are on the crystal's structure and ground state.", "r²SCAN puts Cu's and Ag's filled d levels too high, so such a compound's gap is typically 0.6 to 1.1 eV too narrow, and can close."], "caution": "Some of these results are doubtful; see the notes after them.", "values": {"host_band_gap_eV": 0.59, "stable_charges": [1, 0, -1], "transition_levels": [{"charges": "+1/0", "above_valence_band_eV": 0.03, "below_conduction_band_eV": 0.56}, {"charges": "0/-1", "above_valence_band_eV": 0.55, "below_conduction_band_eV": 0.03}]}, "structure": {"cell": {"a": 7.692, "b": 7.707, "c": 10.906}, "sites": [["Cu", "4e", 0, 0.25, 0.6198], ["Sc", "4a", 0, 0, 0], ["Hf", "4c", 0.25, 0.25, 0.25], ["Se", "8h", 0, 0.0066, 0.2494], ["Se", "8i", 0.2443, 0.25, 0.0062]], "relaxed_in": "r²SCAN", "starting_structure": "a calculated one from the Alexandria database"}, "ground_state": {"method": "r²SCAN", "program": "our DFT code", "energy_above_hull_meV_per_atom": 0, "magnetic_order": "none"}, "notes_on_the_results": {"notes": ["VASP then ran HSE06 on three of the defect's structures and on the perfect cell, with the atoms held. Those are the states that were stable in r²SCAN or might become so, with any other spin that lay lowest in PBEsol but that neither of the two could hold, and the hybrid hasn't tested any other charge. The valence-band top is the perfect cell's highest level, moved by HSE06's own step from its k-point to the true top, and the gap of 0.6 eV is HSE06's by our DFT code. The step from the perfect cell's highest filled level to the valence-band top is 0.27 eV, by two HSE06 runs in our DFT code on r²SCAN's structures: the perfect supercell at its one k-point, and the crystal's own cell on a k-mesh. Having only one k-point shifts that level, usually downwards through the exact exchange, and counting the step from it cancels that error.", "As the Fermi level rises through the gap, the defect's charge goes from +1 to 0, then −1. (+1/0) lies 0.03 eV above the valence-band top and 0.56 eV below the conduction-band bottom. (0/−1) lies 0.55 eV above the valence-band top and 0.03 eV below the conduction-band bottom.", "Counting from the valence-band top, the study from r²SCAN's energies, in the same gap, has (+1/0) at 0.25 eV.", "At a charge of +1, it has 6 Se at 2.53 to 2.80 Å, where Hf had 6 Se at 2.66 to 2.69 Å. At a charge of 0, with one unpaired electron and 82% of the atoms' spin on one Nb, it has 6 Se at 2.62 to 2.69 Å, where Hf had 6 Se at 2.66 to 2.69 Å. At a charge of −1, with two unpaired electrons and 82% of the atoms' spin on one Nb, it has 6 Se at 2.65 to 2.71 Å, where Hf had 6 Se at 2.66 to 2.69 Å.", "Where Nb has a partly filled d or f shell, its levels are less sure, since its structures and spins come from semilocal functionals, and a hybrid too can misplace such a shell. Not every starting structure settled in the search for a distortion that traps an electron at a charge of +1, so a lower state at a charge of 0 may have been missed.", "The level (+1/0) lies so near the valence-band top that the charge +1 may not be stable. The level (0/−1) lies so near the conduction-band bottom that the charge −1 may not be stable."]}, "run_times": {"this_property": ["Our DFT code, r²SCAN single point (14 atoms, 3×3×3 k-mesh): 18 s on 4 vCPUs (Intel Xeon).", "Our DFT code, HSE06 single point, 2 runs (14 atoms, 48 k-points): 1.9 to 3.6 min each on 16 vCPUs (Intel Xeon).", "Our DFT code, HSE06 single point with band energies (14 atoms, 48 k-points, bands at 4 k-points): 4.6 min on 16 vCPUs (Intel Xeon).", "Our DFT code, r²SCAN single point with band energies (14 atoms, 4×4×4 k-mesh, bands at 4 k-points): 27 s on 4 vCPUs (Intel Xeon).", "Our DFT code, r²SCAN DFPT permittivity and Born charges with their ground state (14 atoms, 3×3×3 k-mesh): 7.3 min on 16 vCPUs (Intel Xeon).", "Our DFT code, r²SCAN DFPT Γ-point phonons with their ground state (14 atoms, 3×3×3 k-mesh): 34 min on 16 vCPUs (Intel Xeon).", "pydefect, finite-size charge corrections, 13 runs: 1 to 3 s each on 4 vCPUs, summing to 30 s.", "Our DFT code, HSE06 single point of the perfect supercell for the step to the valence-band top (56 atoms, 1 k-point): 57 s on 16 vCPUs (Intel Xeon).", "Our DFT code, HSE06 single point with band edges for the step to the valence-band top (14 atoms, 80 k-points): 73 s on 16 vCPUs (Intel Xeon).", "Its runs, timed or not, include those on the perfect crystal, and the semilocal search for the defect's structures."]}}